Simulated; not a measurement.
{"step": "TiHBr3* + H* → TiBr3* + H2*", "face": "Al₃Ti(110)", "about": "Part of a network of reactions for the thermal atomic layer deposition of Al3Ti on itself. The slab was cut from the crystal at rev-vdW-DF2's lattice (a = 3.833, c = 8.610 Å), and is 8.1 Å thick, with its lowest 57% of atoms held and Al outermost. In rev-vdW-DF2 it had the lowest surface energy of 23 endings of 9 low-index faces that aren't polar, each in its smallest cell, at chemical potentials midway between those of the film's equilibria with its two neighbouring solids. In rev-vdW-DF2's tests of this slab with Cl, CO and an adatom, a finer k-mesh than the energies' moved an energy of adsorption by up to 0.03 eV (1.9%), a wider cell (where the site was the same) by 0.007 eV (0.5%), and more held layers by 0.07 eV (4.5%), where the percentages are of those energies' mean size.", "method": "Plane-wave PAW DFT in our DFT code. rev-vdW-DF2 made the structures and vibrations, from starts that learned potentials proposed, and r²SCAN+rVV10, optB88-vdW and RPBE are single points on those structures. optB88-vdW is close kin to rev-vdW-DF2, so their agreement shows little, and RPBE has no dispersion, so it binds large fragments too weakly. A star marks what is adsorbed. Each fragment is alone in its cell on a clean face, where a film that grows is crowded and rough. Energies are electronic, with no zero-point energy unless they say so. The slab is Al66Ti18, with its lowest 48 atoms held, in a cell of 1.40 nm² by 25 Å, with a dipole correction. Its k-mesh is 2×2 shifted for structures and 3×3 shifted for energies, which are extrapolated from a Gaussian smearing of 0.2 eV. Each energy had a search for lower electronic states. rev-vdW-DF2's also tested for a magnet, and the other methods have spin only where it found one. Wavenumbers are with the slab held still, so by the reduced mass the stretch of a bond to one of its atoms is too low, by up to about half where that atom is much the lighter. Reactants and products are each at their lowest found, and apart, from runs that aren't among those timed here. For a metal complex that any cycle doses, a whole silane, H2, O2, O3 and N2O, that is only among the forms in which it lands from the gas. Atoms count as bonded within 1.22 times the sum of their covalent radii plus 0.1 Å, and hollows of different stacking aren't told apart.", "search": "The learned potential PET-MAD began 18 scans and 40 guesses with the bonds half made, and refined the lowest, which it also tried at 24 other places. Another learned potential climbed from 32 copies of the lowest tops. DFT tried 1 of the lowest paths, and a lower one may exist. Moves between sites and conformers are taken to be faster than the step. One calculator jumped between all these structures, which is the likely cause of any warning on its trajectory's energy.", "known_errors": ["Against 15 barriers of small molecules on Ru, Rh, Ir and NiAl, derived from measurements (three are those of functionals that match molecular beams, one of them RPBE), the mean absolute error was 0.41 eV (46% of the mean size) in rev-vdW-DF2, 0.50 (55%) in r²SCAN+rVV10, 0.35 (39%) in optB88-vdW and 0.16 (18%) in RPBE. On average rev-vdW-DF2 put the 7 from the gas 0.56 eV (77%) too low, the 5 splittings on the surface 0.29 eV (31%) too low and the 3 recombinations 0.28 eV (22%) too high. In rev-vdW-DF2, 29 differences between them of over 0.2 eV (0.87 on average) were 58% off, and 86% had the right sign. So rev-vdW-DF2 missed our pass mark (0.2 eV and 25%, with differences under 50% off and 85% right in sign). RPBE met it. Trends between faces are barely tested. No measured case had a halogen, a precursor or a large ligand, or was on Mo or a silicide.", "In all 26 whole reactions that were checked against tabulated enthalpies (of metal halides, carbonyls and RuO₄), all four methods put the way from the gaseous precursor to the film too far uphill, by a mean 1.6 to 1.9 eV a molecule (47% to 57% of the mean size). Their spread doesn't show this error, and how it's shared among the steps is unknown.", "A random 162 steps were searched again on PET-MAD alone, about three times as hard and from another seed. In rev-vdW-DF2 its top was over 0.1 eV lower (about 14% of a typical barrier) in 24, and that much higher in 11. Only 10 of the lower ones were converged saddles that lead to the products, and those were at most 0.5 eV lower.", "As a test of the program alone, VASP made r²SCAN+rVV10 single points on the same structures for 1099 steps of smaller fragments without spin. Its barriers differed from our DFT code's by a mean 0.004 eV (0.6% of their mean size), and by at most 0.03."], "outcome": "The top is a saddle that was converged on DFT's forces, with a negative curvature along its mode. DFT relaxations from its two sides gave the structures before and after it. Those could stop at 0.05 eV/Å, so either may be a shelf and no true minimum. It's the highest point of a path of several stages, not all of which DFT followed.", "top_above_the_reactants_eV": {"rev-vdW-DF2": 0.89, "r²SCAN+rVV10": 0.91, "optB88-vdW": 0.91, "RPBE": 0.79, "range": "0.12 eV, 14% of their mean size (0.02 eV without RPBE)"}, "reaction_energy_eV": {"rev-vdW-DF2": 0.6, "r²SCAN+rVV10": 0.56, "optB88-vdW": 0.58, "RPBE": 0.33, "range": "0.27 eV, 52% of their mean size (0.04 eV without RPBE)", "signs": "agree"}, "rates": {"about": "By transition-state theory, at kT/h over the highest in free energy of the top and the two sides, with no tunnelling, diffusion or count of equivalent paths. Where two fragments meet, a constant is per site, and is to be multiplied by both coverages. The adsorbate's atoms vibrate harmonically on a rigid slab, with imaginary modes and those under 50 cm⁻¹ raised to that, which understates the entropy of what is loosely bound.", "°C": [200, 300, 400], "forward": {"rev-vdW-DF2_zero_point_change_to_the_top_eV": -0.05, "rev-vdW-DF2_prefactor_over_the_top_at_300_°C_per_s": "1.5e+13", "log10_rate_constant_per_s": {"rev-vdW-DF2": [4.1, 5.8, 6.9], "r²SCAN+rVV10": [4.0, 5.6, 6.8], "optB88-vdW": [3.9, 5.6, 6.8], "RPBE": [5.2, 6.7, 7.7], "range": [1.3, 1.1, 0.9], "range_without_RPBE": [0.2, 0.2, 0.1]}}, "backward": {"rev-vdW-DF2_zero_point_change_to_the_top_eV": 0.03, "rev-vdW-DF2_prefactor_over_the_top_at_300_°C_per_s": "3.8e+09", "log10_rate_constant_per_s": {"rev-vdW-DF2": [6.4, 6.8, 7.1], "r²SCAN+rVV10": [5.8, 6.3, 6.7], "optB88-vdW": [6.0, 6.5, 6.8], "RPBE": [4.6, 5.3, 5.8], "range": [1.8, 1.5, 1.3], "range_without_RPBE": [0.6, 0.5, 0.4]}}}, "in_rev-vdW-DF2": {"apart": {"TiHBr3*": "Ti to 4 Al and 1 Ti; Br to 1 Al (×3); H to 1 Al", "H*": "H to 2 Al and 1 Ti", "TiBr3*": "Ti to 4 Al and 1 Ti; Br to 1 Al (×3)", "H2*": "no bond to the slab"}, "along_the_path": {"before": {"eV_against_the_top_on_the_structures_mesh": -0.03, "parting_Ti1–H5_Å": 1.83, "forming_H5–H6_Å": 1.66, "bonded": "Ti to 4 Al and 1 Ti; Br to 1 Al (×3); H to 1 Al"}, "top": {"eV_against_the_top_on_the_structures_mesh": 0.0, "parting_Ti1–H5_Å": 1.81, "forming_H5–H6_Å": 1.24, "bonded": "Ti to 4 Al and 1 Ti; Br to 1 Al (×3); H to 1 Al"}, "after": {"eV_against_the_top_on_the_structures_mesh": -0.11, "parting_Ti1–H5_Å": 1.97, "forming_H5–H6_Å": 0.83, "bonded": "Ti to 4 Al and 1 Ti; Br to 1 Al (×3)"}}, "at_the_top": {"bonds_to_the_slab_Å": {"Ti1–Al(s)": [2.74, 2.97, 3.04, 3.18], "Ti1–Ti(s)": [2.9], "Br2–Al(s)": [2.49], "Br3–Al(s)": [2.51], "Br4–Al(s)": [2.54], "H5–Al(s)": [1.88]}, "own_bonds_Å": {"Ti1–Br2": 2.62, "Ti1–Br3": 2.67, "Ti1–Br4": 2.63, "Ti1–H5": 1.81, "Ti1–H6": 1.72}, "bader_charge_e": -1.56, "bader_charges_e": {"Ti1": 1.28, "Br2": -0.69, "Br3": -0.72, "Br4": -0.69, "H5": -0.5, "H6": -0.24}, "work_function_eV": {"clean": 4.3, "with_it": 4.7}, "d_band_centre_of_the_bonded_atoms_when_clean_eV": 1.23, "largest_move_of_a_slab_atom_Å": 0.13, "wavenumbers_cm-1": "648i 28 44 52 84 90 103 121 125 130 169 217 237 603 692 821 1423 1603", "structure_Å": "Ti1 0.00 0.00 1.60; Br2 1.73 -1.73 2.54; Br3 1.66 1.84 2.59; Br4 -1.91 1.64 2.35; H5 -1.11 -1.40 1.91; H6 -0.84 -0.74 2.92; Ti(s) 0.21 0.18 -1.28; Al(s) -1.19 -1.97 0.12; Al(s) 1.59 2.31 0.13; Al(s) 1.59 -1.98 0.07; Al(s) -1.16 2.33 0.02"}}, "doubts": ["Some of these results are doubtful; see the notes after them."], "notes_on_the_results": {"doubts": ["TiBr3* has a moment in r²SCAN+rVV10 that differs from rev-vdW-DF2's by over 2 μB, so that energy may include the slab's own magnetism.", "TiBr3* had the program's warning on its electronic state: unconfirmed state."]}, "run_times": ["a search for a fragment's poses with the learned potential PET-MAD (89 atoms): 422 s on 16 vCPUs (AMD EPYC).", "a search for a step's saddles with the learned potential PET-MAD (90 atoms): 1,403 s on 16 vCPUs (AMD EPYC).", "rev-vdW-DF2 search for a saddle and its ends in our DFT code, with the learned potential PET-MAD choosing the steps (90 atoms): 403 s on 16 vCPUs (AMD EPYC).", "rev-vdW-DF2 relaxation of a slab in our DFT code (84 atoms): 22 s on 16 vCPUs (AMD EPYC).", "rev-vdW-DF2 single point on a slab in our DFT code, with a search for lower electronic states, 3 runs (84 to 90 atoms): 16 to 304 s each on 16 vCPUs (AMD EPYC, Intel Xeon).", "r²SCAN+rVV10 single point on a slab in our DFT code, with a search for lower electronic states, 2 runs (84 to 90 atoms): 87 to 198 s each on 16 vCPUs (AMD EPYC, Intel Xeon).", "optB88-vdW single point on a slab in our DFT code, with a search for lower electronic states, 2 runs (84 to 90 atoms): 23 to 33 s each on 16 vCPUs (AMD EPYC).", "RPBE single point on a slab in our DFT code, with a search for lower electronic states, 2 runs (84 to 90 atoms): 21 to 48 s each on 16 vCPUs (AMD EPYC).", "searches for saddles and their ends with a learned potential, and not DFT (90 atoms): 8 s on one shared H100.", "rev-vdW-DF2 force constants of an adsorbate by finite differences in our DFT code (90 atoms): 1,644 s on 16 vCPUs (Intel Xeon)."]}